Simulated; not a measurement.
{"formula": "LaBO3", "space_group": "P2_1/m", "property": "point defect", "of": {"defect": "interstitial H"}, "method": {"name": "r²SCAN supercell at one k-point, searched from several starting structures in PBEsol, corrected for its size, and set against HSE06's band edges", "program": "VASP 6.6.1, with our DFT code for the band edges and the permittivity, and pydefect 0.10.1 for the correction", "known_error": "Hydrogen's levels were 0.07 eV from measured ones on average in eight semiconductors, though in wide gaps it came out deep where a shallow state is also seen; formation energies were 0.5 eV off for Schottky and Frenkel pairs, nearly all in halides, and a like calculation of neutral oxygen vacancies was 0.8 eV off."}, "notes": ["Charges from +1 to −1 were calculated, in a supercell of 60 atoms whose images lie 10.0 Å apart. There, at one mean-value k-point, away from Γ, VASP relaxed twelve defect structures with PBEsol, and then, with r²SCAN, the best at each charge that the defect held. A relaxation stops, often at its first step in the second functional, once it is predicted to gain under 4 meV more in the first or 8 meV in the second, and that gain is counted. One that runs out of steps may have up to 50 meV left. The size correction (after Kumagai and Oba) uses a static permittivity of 11.9 to 17.5 by axis.", "Only its likeliest places were calculated, so a lower one may have been missed. Only the nearest neighbours are listed, so longer bonds may be left out. HSE06 often makes so wide a gap too narrow, by a few tenths of an eV or, in the widest, by over 2 eV, so levels may lie further from one edge or both than is given, and one just inside the true gap may be missed. The edges' error also passes into the formation energies of charged states, and of those with a shallow or localised carrier.", "The remaining notes are on the crystal's structure and ground state.", "A real form can lie above another if it is made at high pressure or temperature. DFT can also misrank two forms, as r²SCAN puts rutile above anatase, and hcp Co above bcc.", "The gap in r²SCAN is typically 20 to 30% too narrow, by our tests."], "caution": "Some of these results are doubtful; see the notes after them.", "values": {"host_band_gap_eV": 6.25, "stable_charges": [1, -1], "transition_levels": [{"charges": "+1/-1", "above_valence_band_eV": 3.24, "below_conduction_band_eV": 3.02}], "formation_energy_with_fermi_level_at_valence_band_top_eV": {"+1": -1.62, "-1": 4.85}, "formation_energy_with_fermi_level_in_mid_gap_eV": 1.51, "growth_for_these_energies": {"favours_the_defect": "most", "chemical_potentials_from_elements_at_0_K_eV": {"H": -0.71}, "in_equilibrium_with": ["H₂ gas at 1000 K and 1 bar"]}}, "structure": {"cell": {"a": 4.188, "b": 5.09, "c": 6.339, "beta": 107.87}, "sites": [["La", "2e", 0.12, 0.25, 0.2756], ["B", "2e", 0.4974, 0.25, 0.753], ["O", "2e", 0.8264, 0.25, 0.8836], ["O", "4f", 0.3421, 0.0173, 0.6721]], "relaxed_in": "r²SCAN", "starting_structure": "a measured one from the Crystallography Open Database"}, "ground_state": {"method": "r²SCAN", "program": "our DFT code", "energy_above_hull_meV_per_atom": 16, "magnetic_order": "none"}, "notes_on_the_results": {"notes": ["Aligned by the mean electrostatic potential, HSE06's valence-band top lies 0.76 eV below r²SCAN's, and its conduction-band bottom 0.71 eV above r²SCAN's, whose gap is 4.78 eV with the supercell's settings. Unless it is said below, a deep level stays put while those edges move, so its depth changes by that edge's shift.", "The level (+1/−1) takes more than one electron at once (negative U), and there the charge 0 lies 1.52 eV higher.", "At a charge of +1, it has 1 O at 1.02 Å, and one O atom has moved 0.9 Å towards it. At a charge of −1, it has 1 B at 1.26 Å.", "Much of the conduction-band bottom lies on La, whose 4f levels r²SCAN misplaces, so the defect's levels are less sure than usual.", "With the Fermi level at the valence-band top, the formation energy is 3.14 eV at a charge of 0. By these runs that charge is never stable.", "H₂ is taken as no richer than at 1000 K and 1 bar, and all else is at 0 K. Steam and hydrogen's other gaseous compounds are counted only as solids at 0 K, so in a crystal that hydrogen reduces easily the true formation energy is higher. With the Fermi level less than 1.62 eV above the valence-band top, or less than 1.40 eV below the conduction-band bottom, its energy is below zero, so it would form until it had pushed the Fermi level back.", "The remaining notes are on the crystal's structure and ground state.", "The crystal lies 16 meV per atom above another structure of this formula, a measured one (COD 2208746) in space group Pnma."]}, "run_times": {"this_property": ["Our DFT code, r²SCAN single point (10 atoms, 72 k-points): 7 s on 4 vCPUs (AMD EPYC).", "Our DFT code, HSE06 single point with band energies (10 atoms, 40 k-points, bands at 3 k-points): 35 s on 16 vCPUs (AMD EPYC).", "Our DFT code, r²SCAN single point with band energies (10 atoms, 144 k-points, bands at 4 k-points): 9 s on 4 vCPUs (AMD EPYC).", "Our DFT code, r²SCAN DFPT Γ-point phonons, permittivity and Born charges with their ground state (10 atoms, 72 k-points, further k-points of its own for the field's response): 13 s on 16 vCPUs (AMD EPYC).", "pydefect, finite-size charge corrections, 12 runs: 3 s each on 4 vCPUs (AMD EPYC), summing to 36 s.", "Its runs, timed or not, include those on the perfect crystal, and any on an element, but not those behind its hull of competing phases."]}}